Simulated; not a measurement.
{"material": "amorphous SiO₂/largely crystalline HfO₂ with an oxide layer of 75% Gd and 25% Mg", "family": "dipole layers between amorphous silica and largely crystalline hafnia", "design": {"dopant": "Gd", "codopant": "Mg", "share": 25}, "added_cations_1e14_per_cm2": {"Gd": 5.44, "Mg": 1.81}, "method": "Learned potentials made this structure. NEP89 quenched the two films, and PET-MAD relaxed them, and then, with every mass set to 25 u, melted the middle of the stack at 5000 K, held it at 3200 K for 4.5 ps, cooled it to 1400 K in 9 ps and then to 100 K, and relaxed it. r²SCAN in VASP at 420 eV (PAW, Γ point, dipole correction) then relaxed it for up to 12 steps, towards 0.12 eV/Å. Atoms tagged 0 stayed where the potentials put them, and those tagged 2 moved as one body. A threshold shift is the vacuum step of a blank, which is the same stack with a layer of HfO₂, less this stack's. The learned potential is poor for open 4f shells, so it melted Y in place of Gd, and only the DFT relaxation tells the two apart. There Gd is trivalent, with its 4f electrons held in the core, so their levels are left out of the gap. Our DFT code has no PAW file of Eu, Gd or Yb with 4f in the core, so VASP calculated these cells. The undoped ones are our DFT code's.", "check_against_measurements": "This method missed its check: for six elements, differences between mean shifts were 0.32 V off, where 0.25 was allowed and predicting no change gives 0.44. That supports a large change's direction, and not its size. The other quantities are unchecked. Measured with Gd alone, in other stacks: about −0.35 V from a cap of unknown dose, though +0.11 V without the gate's silicon overlayer (Caraveo-Frescas et al., Applied Physics Letters, 2012).", "limits": "There is no silicon channel, gate metal or fixed charge, and the layer was put at the interface by hand. The potentials have no explicit long-range electrostatics. PET-MAD's energies favour large dipoles more than r²SCAN's do, so it probably exaggerates differences between layers. The slab's free faces can set its gap. The melt's height is fixed by an assumed volume for each oxide, which the added thickness mostly repeats.", "note": "This is one small glass. Its step scatters from glass to glass by 0.6 to 1.2 V, depending on the layer, so only the mean of many is a prediction. A state's shares are of its weight inside VASP's PAW spheres, and another division would give other shares.", "zero_of_the_shifts": "The blank only adds HfO₂ to HfO₂, which should shift nothing, yet its vacuum step lies 0.26 ± 0.05 V from that of the stack with no layer, for an unknown cause. So the zero of these shifts is unsure by about that much, and those from the blank were mostly more negative than the measured ones.", "threshold_shift_of_all_cells_V": {"mean": -0.456, "standard_error": 0.075, "cells": 126, "mean_from_the_stack_with_no_layer": -0.186}, "r2SCAN": {"vacuum_step_hafnia_less_silica_eV": -1.637, "slab_gap_eV": 4.114, "highest_filled_state_shares": {"Si": 0.0, "O": 0.96, "Hf": 0.01, "Gd": 0.03, "Mg": 0.0}, "lowest_empty_state_shares": {"Si": 0.0, "O": 0.15, "Hf": 0.85, "Gd": 0.0, "Mg": 0.0}, "threshold_shift_V": 0.241, "largest_force_left_eV_per_angstrom": 0.102, "dopants": {"Gd": {"effective_coordination_number": 5.3, "oxygen_bond_angstrom": 2.279, "share_of_its_oxygens_on_Si": 0.44, "share_of_its_oxygens_on_Hf": 0.67}, "Mg": {"effective_coordination_number": 5.2, "oxygen_bond_angstrom": 2.067, "share_of_its_oxygens_on_Si": 0.3, "share_of_its_oxygens_on_Hf": 0.9}}, "Si_O_Si_bridges": 41, "oxygens_on_one_Si": 14, "O_O_bonds": 0}, "structure_from_the_learned_potentials": {"cell_angstrom": [10.5, 10.5, 29.0], "elements": "Si O O Si O O O O O O O O O O Si O O O O Si O Si O Si O O O Si O O Si O Si Si O O O O O Si O O Si Si Si Si Si O O O O O O Si Si O O O Si Si Si Si O O O O O O Si Si O O O O Hf O O Hf Hf O O Hf O O O O O Hf Hf O O Hf Hf O O Hf O O O O O Hf O O O Hf Hf Hf O O Hf O O O Hf O O O O O O O O Hf O Hf Hf Hf Hf O O O O O O O O Hf Hf Hf Hf O O O Gd O Gd Mg O O O O O O Gd Gd O O Mg O Gd Gd O", "tags": "1001111100110100100000001010110110011001000101000001100100111100111110012212212222211111122211212111212122211212122211221122112121112212122211111111111111111111111", "positions_angstrom": [[5.819, 5.742, 9.894], [6.033, 1.217, 6.359], [3.886, 8.082, 8.675], [6.175, 3.589, 14.844], [1.288, 1.076, 12.112], [0.392, 9.113, 11.936], [9.961, 0.423, 10.165], [6.975, 4.742, 10.446], [4.447, 2.524, 8.086], [1.002, 2.716, 5.323], [4.152, 1.448, 12.077], [6.786, 2.268, 11.204], [8.086, 0.843, 8.045], [1.472, 7.946, 9.798], [3.244, 1.565, 8.616], [6.092, 9.52, 7.892], [1.351, 4.131, 11.891], [9.304, 9.105, 8.094], [6.905, 5.936, 6.088], [1.547, 9.244, 5.926], [5.449, 5.414, 8.338], [9.769, 4.477, 8.555], [0.288, 3.91, 7.455], [2.596, 6.413, 6.049], [6.782, 8.448, 12.307], [10.462, 9.365, 5.647], [7.906, 9.534, 10.241], [6.982, 0.121, 7.062], [3.161, 5.56, 14.447], [4.538, 5.641, 10.827], [2.14, 1.703, 5.937], [9.988, 5.66, 12.882], [2.629, 6.676, 15.436], [4.805, 9.402, 8.863], [7.857, 9.764, 5.993], [8.736, 3.288, 9.21], [2.059, 7.204, 12.202], [8.753, 5.523, 7.865], [1.642, 5.239, 5.451], [2.78, 0.887, 11.428], [5.622, 3.816, 6.187], [9.032, 7.354, 6.03], [8.516, 5.862, 6.301], [5.707, 1.912, 12.436], [4.952, 2.414, 6.535], [10.443, 0.217, 11.735], [9.152, 8.893, 6.459], [4.192, 6.049, 6.03], [2.104, 0.169, 5.385], [2.278, 7.878, 5.344], [9.487, 4.816, 5.44], [2.684, 1.784, 10.083], [2.808, 9.758, 11.22], [5.515, 5.344, 6.702], [2.284, 7.912, 8.427], [5.342, 9.498, 10.371], [2.138, 6.531, 7.604], [2.01, 1.713, 7.573], [8.831, 10.278, 9.13], [1.798, 8.474, 11.281], [10.367, 4.641, 11.599], [7.867, 3.423, 10.616], [3.814, 0.082, 8.453], [1.738, 9.137, 7.53], [10.353, 5.104, 9.977], [9.324, 0.428, 12.903], [6.545, 7.218, 9.917], [7.573, 2.654, 14.931], [6.654, 8.599, 10.726], [0.465, 4.179, 5.865], [3.65, 2.209, 5.588], [3.625, 7.132, 16.656], [7.381, 10.089, 23.611], [2.133, 3.078, 23.628], [7.733, 8.31, 19.424], [2.133, 10.083, 23.616], [4.576, 6.575, 23.677], [2.274, 8.186, 19.628], [6.006, 3.078, 22.137], [9.82, 3.082, 23.674], [7.38, 3.086, 23.604], [0.76, 10.084, 22.145], [9.822, 6.586, 23.668], [3.549, 3.214, 19.809], [8.937, 6.268, 16.311], [7.607, 10.173, 15.423], [1.016, 3.091, 19.984], [5.023, 3.078, 18.2], [7.526, 4.918, 19.546], [2.133, 6.586, 23.627], [4.577, 3.073, 23.672], [0.762, 3.085, 22.153], [2.343, 4.857, 19.492], [6.278, 6.652, 19.968], [10.146, 4.833, 21.859], [5.308, 10.114, 18.04], [2.169, 8.331, 21.665], [1.285, 10.09, 19.937], [8.812, 6.463, 19.206], [4.637, 10.262, 16.15], [7.417, 8.333, 21.66], [10.322, 6.66, 17.655], [10.144, 8.334, 21.853], [8.83, 3.443, 19.09], [2.172, 4.836, 21.672], [8.675, 8.334, 23.242], [3.425, 1.326, 23.25], [10.401, 10.081, 18.201], [3.574, 6.584, 19.63], [7.419, 4.841, 21.656], [2.424, 1.528, 19.627], [4.576, 10.076, 23.675], [1.152, 8.315, 17.929], [9.822, 10.084, 23.668], [8.672, 1.333, 23.239], [7.416, 1.334, 21.653], [8.971, 9.953, 19.712], [6.417, 1.332, 17.728], [10.145, 1.337, 21.855], [4.889, 1.327, 21.853], [6.306, 9.954, 19.899], [6.27, 4.912, 17.982], [4.894, 4.83, 21.862], [3.425, 8.325, 23.25], [3.656, 9.078, 18.508], [4.925, 6.469, 18.134], [8.672, 4.833, 23.242], [7.754, 9.726, 13.446], [6.007, 10.079, 22.142], [10.075, 3.222, 16.018], [6.392, 8.2, 17.764], [1.033, 6.583, 20.009], [2.169, 1.338, 21.665], [4.893, 8.327, 21.859], [0.441, 10.238, 16.143], [7.382, 6.585, 23.621], [6.265, 3.134, 19.925], [0.763, 6.584, 22.15], [6.012, 6.58, 22.147], [3.428, 4.827, 23.255], [10.447, 3.013, 17.987], [8.862, 8.261, 14.26], [3.759, 4.737, 17.922], [4.031, 1.207, 18.492], [2.617, 9.458, 16.37], [1.261, 1.418, 18.022], [0.324, 7.506, 13.818], [8.024, 8.162, 16.113], [1.021, 6.437, 15.836], [6.284, 0.721, 13.364], [9.111, 8.514, 17.706], [2.351, 8.159, 14.704], [9.06, 3.59, 11.753], [5.457, 3.248, 13.361], [9.38, 1.184, 15.48], [7.783, 1.366, 19.436], [0.821, 4.869, 18.067], [9.247, 1.214, 17.697], [6.087, 1.03, 15.58], [6.725, 5.081, 14.853], [8.85, 4.713, 14.808], [3.126, 5.223, 12.344], [5.234, 2.961, 16.024]]}, "structure_after_r2SCAN": {"cell_angstrom": [10.5, 10.5, 29.0], "elements": "Si O O Si O O O O O O O O O O Si O O O O Si O Si O Si O O O Si O O Si O Si Si O O O O O Si O O Si Si Si Si Si O O O O O O Si Si O O O Si Si Si Si O O O O O O Si Si O O O O Hf O O Hf Hf O O Hf O O O O O Hf Hf O O Hf Hf O O Hf O O O O O Hf O O O Hf Hf Hf O O Hf O O O Hf O O O O O O O O Hf O Hf Hf Hf Hf O O O O O O O O Hf Hf Hf Hf O O O Gd O Gd Mg O O O O O O Gd Gd O O Mg O Gd Gd O", "tags": "1001111100110100100000001010110110011001000101000001100100111100111110012212212222211111122211212111212122211212122211221122112121112212122211111111111111111111111", "positions_angstrom": [[5.879, 5.831, 9.85], [6.033, 1.217, 6.359], [3.886, 8.082, 8.675], [6.269, 3.885, 14.561], [1.367, 1.117, 12.102], [0.475, 9.186, 11.892], [10.067, 0.444, 10.061], [7.051, 4.864, 10.418], [4.447, 2.524, 8.086], [1.002, 2.716, 5.323], [4.204, 1.515, 12.04], [6.816, 2.365, 11.076], [8.086, 0.843, 8.045], [1.469, 7.982, 9.788], [3.244, 1.565, 8.616], [6.092, 9.52, 7.892], [1.362, 4.131, 11.9], [9.304, 9.105, 8.094], [6.905, 5.936, 6.088], [1.547, 9.244, 5.926], [5.449, 5.414, 8.338], [9.769, 4.477, 8.555], [0.288, 3.91, 7.455], [2.596, 6.413, 6.049], [6.767, 8.518, 12.298], [10.462, 9.365, 5.647], [7.957, 9.614, 10.293], [6.982, 0.121, 7.062], [3.623, 5.791, 14.288], [4.595, 5.764, 10.769], [2.14, 1.703, 5.937], [10.106, 5.881, 12.71], [3.127, 7.016, 15.155], [4.805, 9.402, 8.863], [7.857, 9.764, 5.993], [8.776, 3.298, 9.221], [2.116, 7.206, 12.148], [8.753, 5.523, 7.865], [1.642, 5.239, 5.451], [2.847, 0.91, 11.405], [5.622, 3.816, 6.187], [9.032, 7.354, 6.03], [8.516, 5.862, 6.301], [5.751, 2.047, 12.31], [4.952, 2.414, 6.535], [10.542, 0.271, 11.627], [9.152, 8.893, 6.459], [4.192, 6.049, 6.03], [2.104, 0.169, 5.385], [2.278, 7.878, 5.344], [9.487, 4.816, 5.44], [2.702, 1.819, 10.077], [2.877, 9.784, 11.188], [5.515, 5.344, 6.702], [2.284, 7.912, 8.427], [5.369, 9.545, 10.357], [2.138, 6.531, 7.604], [2.01, 1.713, 7.573], [8.865, 10.302, 9.114], [1.86, 8.496, 11.258], [10.44, 4.753, 11.535], [7.908, 3.526, 10.6], [3.814, 0.082, 8.453], [1.738, 9.137, 7.53], [10.416, 5.142, 9.917], [9.381, 0.596, 12.705], [6.602, 7.306, 9.845], [7.678, 2.95, 14.624], [6.681, 8.652, 10.715], [0.465, 4.179, 5.865], [3.65, 2.209, 5.588], [4.153, 7.53, 16.323], [7.84, 10.401, 23.192], [2.592, 3.39, 23.209], [8.171, 8.613, 19.058], [2.593, 10.395, 23.197], [5.036, 6.887, 23.258], [2.71, 8.503, 19.23], [6.465, 3.39, 21.718], [10.28, 3.394, 23.255], [7.84, 3.398, 23.185], [1.22, 10.396, 21.725], [10.282, 6.897, 23.249], [3.931, 3.516, 19.397], [9.494, 6.607, 15.867], [7.912, 10.464, 15.191], [1.427, 3.36, 19.575], [5.397, 3.384, 17.867], [7.95, 5.21, 19.141], [2.592, 6.897, 23.208], [5.036, 3.385, 23.253], [1.222, 3.397, 21.734], [2.759, 5.163, 19.088], [6.706, 6.948, 19.577], [10.605, 5.145, 21.44], [5.726, 10.425, 17.68], [2.628, 8.643, 21.246], [1.697, 10.415, 19.542], [9.218, 6.753, 18.821], [5.058, 10.57, 15.825], [7.877, 8.645, 21.24], [10.789, 6.963, 17.352], [10.603, 8.646, 21.434], [9.249, 3.781, 18.613], [2.632, 5.148, 21.252], [9.135, 8.646, 22.822], [3.884, 1.638, 22.831], [10.798, 10.367, 17.816], [3.976, 6.904, 19.245], [7.878, 5.153, 21.236], [2.807, 1.816, 19.207], [5.035, 10.388, 23.256], [1.577, 8.647, 17.565], [10.281, 10.396, 23.248], [9.131, 1.645, 22.82], [7.875, 1.646, 21.234], [9.412, 10.241, 19.332], [6.801, 1.673, 17.364], [10.604, 1.648, 21.436], [5.349, 1.638, 21.434], [6.756, 10.25, 19.508], [6.697, 5.21, 17.588], [5.354, 5.142, 21.443], [3.884, 8.637, 22.831], [4.085, 9.431, 18.182], [5.368, 6.774, 17.789], [9.132, 5.145, 22.823], [7.83, 9.885, 13.249], [6.466, 10.391, 21.723], [10.356, 3.489, 15.618], [6.834, 8.494, 17.404], [1.443, 6.899, 19.579], [2.628, 1.65, 21.246], [5.352, 8.639, 21.44], [0.744, 10.447, 15.722], [7.842, 6.896, 23.202], [6.691, 3.468, 19.553], [1.223, 6.896, 21.731], [6.471, 6.892, 21.728], [3.887, 5.138, 22.836], [10.861, 3.294, 17.532], [8.99, 8.488, 13.998], [4.18, 5.086, 17.572], [4.468, 1.502, 18.176], [3.008, 9.84, 15.983], [1.703, 1.701, 17.554], [0.485, 7.654, 13.852], [8.335, 8.45, 15.872], [1.571, 6.751, 15.688], [6.403, 0.911, 13.236], [9.54, 8.785, 17.369], [2.763, 8.443, 14.379], [9.078, 3.759, 11.759], [5.487, 3.453, 13.131], [9.719, 1.403, 15.046], [8.221, 1.692, 19.029], [1.224, 5.128, 17.702], [9.683, 1.495, 17.318], [6.453, 1.371, 15.303], [6.814, 5.377, 14.562], [8.957, 4.939, 14.488], [3.241, 5.202, 12.28], [5.388, 3.239, 15.766]]}, "run_times": ["melt and quench of 2 cells with the learned potential PET-MAD, 64 runs (163 atoms): 2,871 to 4,697 s each on 4 vCPUs (AMD EPYC).", "r²SCAN relaxation in VASP, 126 runs (163 atoms): 988 to 4,144 s each on 16 vCPUs (AMD EPYC, Intel Xeon).", "HSE06 single point in VASP, 4 runs (163 atoms): 1,244 to 1,640 s each on 16 vCPUs (AMD EPYC, Intel Xeon)."]}